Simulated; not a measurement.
{"formula": "EuZn2P2", "space_group": "P-3m1", "property": "relaxed structure and ground state", "method": {"name": "PBEsol", "program": "dft", "in_general": "The crystal is relaxed with density functional theory in a plane-wave PAW code, using PBEsol, a GGA functional, with spin. DFT starts from a learned potential's guess (PET-MAD or PET-OMat) where that lies near the starting structure, and from the starting structure too where the guess goes far. A few collinear magnetic orders are tried wherever a moment survives, and the relaxation keeps the starting symmetry unless such an order lowers it. All this is at 0 K, for perfectly ordered crystals, without zero-point energy, spin–orbit coupling, a Hubbard U or long-range dispersion forces.", "caveats": ["PBEsol puts Eu's filled 4f levels too high, which narrows the gap of a compound of divalent Eu or closes it, and its volume can be 10% too small."]}, "notes": ["PBEsol puts Eu's filled 4f levels too high, which narrows the gap of a compound of divalent Eu or closes it, and its volume can be 10% too small."], "caution": "Some of these results are doubtful; see the notes after them.", "structure": {"cell": {"a": 4.019, "c": 6.723}, "sites": [["Eu", "1a", 0, 0, 0], ["Zn", "2d", "1/3", "2/3", 0.3641], ["P", "2d", "1/3", "2/3", 0.735]], "relaxed_in": "PBEsol", "starting_structure": "a calculated one from the Materials Project", "before_relaxation": {"space_group": "P-3m1", "cell": {"a": 4.064, "c": 6.911}, "sites": [["Eu", "1a", 0, 0, 0], ["Zn", "2d", "1/3", "2/3", 0.3659], ["P", "2d", "1/3", "2/3", 0.7298]]}}, "values": {"volume_Å3_per_atom": 18.81, "density_g_per_cm3": 6.09, "formation_energy_eV_per_atom": -0.765, "band_gap_eV": 0.0, "magnetic_order": "ferromagnetic", "net_spin_moment_μB_per_formula_unit": 6.99, "largest_atomic_spin_moment_μB": 6.68}, "notes_on_the_results": {"notes": ["Relaxed EuZn₂P₂: space group P-3m1, 5 atoms in the primitive cell, 18.81 Å³ per atom, 6.09 g/cm³", "Neighbours: Eu has 6 P at 2.93 Å and 6 Zn at 3.37 Å [EuP₆ octahedron, angles 87 to 93°]. Zn has 4 P (3 at 2.41 and 1 at 2.49 Å), 3 Zn at 2.95 Å and 3 Eu at 3.37 Å [ZnP₄ tetrahedron, angles 106 to 113°]. P has 4 Zn (3 at 2.41 and 1 at 2.49 Å) and 3 Eu at 2.93 Å.", "Formation energy: −0.765 eV per atom, from bcc Eu (space group Im-3m, antiferromagnetic in PBEsol), hcp Zn (space group P6_3/mmc) and black P (space group Cmce; measured enthalpies usually start from red P or else from white P, which lies higher).", "Magnetism: ferromagnetic, with a net moment of 6.99 μB per formula unit (μ₀M = 0.867 T). The moments within atomic spheres, whose radii are about 0.4 of each atom's shortest bond and so grow with it, are Eu 6.68 μB.", "This is the lowest state found from seven collinear starts. On the structure relaxed from parallel spins, rougher runs with fewer k-points give the states these energies in meV per Eu, by the share of Eu–Eu pairs that are opposed: parallel, 0; none at 4.02 Å, all at 6.72 Å and none at 6.96 Å, +8.1; 1/3 at 4.02 Å, none at 6.72 Å and 2/3 at 6.96 Å, +25; 2/3 at 4.02 Å, all at 6.72 Å and 2/3 at 6.96 Å, +34. With each relaxed and with the full k-points, the best other state lies 7.5 meV per Eu higher. The list leaves out further states, from +35 up.", "Band gap (PBEsol): none, as the valence and conduction bands overlap, by at least 0.46 eV. The density of states at the Fermi level, averaged over about 0.1 eV, is 0.23 per eV per atom. Its spin polarisation is 90%, in favour of the majority spin. It is on the verge of being a half-metal, and isn't counted as one: the minority spin has a gap of 0.75 eV, with the Fermi level within 0.05 eV of its upper edge. But PBEsol puts europium's filled 4f states too high, which often closes a gap, and makes what is said of the two spins unreliable. The electrons here nearly fill whole bands, so the real crystal may well be a semiconductor."], "on_the_method": {"caveats": ["The density of states at the Fermi level, averaged over about 0.1 eV, is 0.23 per eV per atom. Its spin polarisation is 90%, in favour of the majority spin. It is on the verge of being a half-metal, and isn't counted as one: the minority spin has a gap of 0.75 eV, with the Fermi level within 0.05 eV of its upper edge. But PBEsol puts europium's filled 4f states too high, which often closes a gap, and makes what is said of the two spins unreliable."]}}, "run_times": {"this_calculation": ["PBEsol single point, 8 runs (spin-polarised): from 4 s (5 atoms, 144 k-points) to 21 s (10 atoms, 588 k-points) on 4 vCPUs, summing to 84 s.", "PBEsol single point, 5 runs (spin-polarised, light settings): from 5 s to 11 s (both of those: 10 atoms, 288 k-points) on 16 vCPUs (AMD EPYC), summing to 44 s.", "PBEsol relaxation (5 atoms, 450 k-points, spin-polarised, 6 steps): 10 s on 4 vCPUs (AMD EPYC).", "PBEsol relaxation (10 atoms, 588 k-points, spin-polarised, 4 steps): 9 s on 16 vCPUs (AMD EPYC).", "PBEsol single point with band energies, 2 runs (5 atoms, 1,176 k-points, spin-polarised): 7 s (bands at 274 k-points) and 14 s (bands at 916 k-points) on 16 vCPUs (AMD EPYC).", "PBEsol single point with band energies, 2 runs (5 atoms, 1,176 k-points, spin-polarised): 9 s (bands at 1 k-point) and 11 s (bands at 27 k-points) on 4 vCPUs (AMD EPYC).", "Together these used 27 vCPU-minutes."]}}